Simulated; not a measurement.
{"formula": "UPdPt6", "space_group": "P4/mmm", "property": "orbital make-up of the electronic states", "method": {"name": "r²SCAN, with Löwdin's projections of the states", "program": "our DFT code", "known_error": "In our tests on 61 crystals, our DFT code and VASP agreed within 0.05 eV on a centre and 1 point on a share nine times in ten, but another choice of orbitals often changes a share by 10 to 60% of itself, and typically moves a centre by 0.1 eV, or by 0.3 for an early metal's d and 0.7 for a metal's p."}, "notes": ["Our DFT code projects the states on free atoms' orbitals, made orthogonal by Löwdin's method, and our own script averages over energy, so counts and shares are approximate.", "A shell's centre is the mean energy of the middle 80% of its filled states, over all its element's atoms, and its marks are the means around their 10% and 90% points. Its count includes its share of the bonds, so a formally empty shell has one too.", "Energies are from the Fermi level, and states are counted down to −12 eV, or −17 for U 6d. A shell may have gaps between its marks, so its centre is a mean and needn't be a level. Weight in a distant band can pull a mark far out, and the centre too.", "In reality the 5f states of U are much changed by spin–orbit coupling and by correlation, which are left out, so their figures are only a rough guide.", "Densities of states are of both spins, and are converged to about 5%, except beside narrow peaks and in dips. Those at the Fermi level are averaged over about 0.1 eV, so beside a steep edge they take in its tail.", "The rest of the states lies in shells that aren't named, such as most elements' outer s, or in no orbital, as between the atoms. Most metals' empty p shells aren't projected on, so their neighbours' counts and shares take in part of that weight.", "The d shell of U is wide enough to take in part of the neighbours' states, so its weight in the filled states and at the Fermi level can be too high.", "These states are calculated without spin–orbit coupling, which would split Pt 5d.", "The remaining notes are on the crystal's structure and ground state.", "A partly filled 5f shell has several states in r²SCAN, and a calculation can end in one that is up to 0.1 eV per atom above the lowest, with another gap and another ranking of the magnetic orders. In our tests, r²SCAN's volumes for metals with moments on uranium ran from 4% too small to 7% too large.", "DFT can miss strong correlation in the 5f bands of uranium, so the real states at the Fermi level may be quite different.", "r²SCAN can give a metal moments that are too large, or that the real one lacks, and can choose the wrong order."], "caution": "The crystal's structure or ground state is in some doubt; see the notes after the results.", "structure": {"cell": {"a": 5.684, "c": 4.06}, "sites": [["U", "1a", 0, 0, 0], ["Pd", "1c", 0.5, 0.5, 0], ["Pt", "2f", 0, 0.5, 0], ["Pt", "4k", 0.2514, 0.2514, 0.5]], "relaxed_in": "r²SCAN", "starting_structure": "a calculated one from the Alexandria database"}, "values": {"filled_shells": {"U 6d": {"electrons_per_atom": 3.2, "centre_eV": -4.28, "lower_mark_eV": -6.4, "upper_mark_eV": -1.3}, "U 5f": {"electrons_per_atom": 2.8, "centre_eV": -1.78, "lower_mark_eV": -4.4, "upper_mark_eV": -0.2}, "Pd 4d": {"electrons_per_atom": 9.3, "centre_eV": -2.36, "lower_mark_eV": -5.0, "upper_mark_eV": -0.6}, "Pt 5d": {"electrons_per_atom": 8.9, "centre_eV": -3.38, "lower_mark_eV": -5.7, "upper_mark_eV": -0.9}}, "states_at_the_fermi_level_per_eV_per_atom": 0.72, "mean_states_per_eV_per_atom_in_ranges_from_the_fermi_level": {"−1.5 to 0 eV": 1.22, "−0.3 to 0 eV": 1.0, "0 to 0.3 eV": 0.74, "0 to 1.5 eV": 1.11}, "shares_at_the_fermi_level_percent": {"Pt 5d": 60, "U 5f": 19, "Pd 4d": 10, "U 6d": 3, "the rest": 8}, "states_at_the_fermi_level_per_eV_per_atom_of_its_element": {"U 6d": 0.16, "U 5f": 1.1, "Pd 4d": 0.58, "Pt 5d": 0.58}}, "ground_state": {"method": "r²SCAN", "program": "our DFT code", "energy_above_hull_meV_per_atom": 6, "magnetic_order": "antiferromagnetic"}, "notes_on_the_results": {"notes": ["Within 1.5 eV of the Fermi level the density of states, per eV and atom and averaged over about 0.1 eV, is highest (1.59) at +1.15 eV. Within 1.5 eV of the Fermi level it is lowest (0.68) at +0.10 eV.", "The remaining notes are on the crystal's structure and ground state.", "The ground state's moments on uranium are the spins alone, without the orbital moments that spin–orbit coupling brings. The real moments on uranium, and their order, may be quite different, and in many such metals they vanish.", "Spin–orbit coupling takes the ground state's density of states at the Fermi level from 0.72 to 0.94 per eV per atom. So large a change may come from a sharp peak, and is then unreliable.", "Spin–orbit coupling takes the ground state's largest spin moment from 1.07 to 0.39 μB."]}, "run_times": {"this_property": ["Our DFT code, r²SCAN single point with density of states (16 atoms, 162 k-points, 1,152-point k-mesh for the density of states, spin-polarised): 4.8 min on 16 vCPUs (Intel Xeon)."]}}